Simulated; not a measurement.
{"formula": "C6H14Cl2FeNO5", "space_group": "P-1", "property": "band gap", "method": {"name": "HSE06, without phonons or spin–orbit coupling", "program": "dft", "known_error": "In our tests on 44 magnetic insulators of 3d metals, HSE06 missed the measured gap, mostly an edge of absorption, by 0.7 eV on average, and was usually too wide."}, "notes": ["Excitations within a partly filled d shell can absorb light far below this gap.", "Coordinates of k are in the reciprocal axes of the conventional cell.", "The remaining notes are on the crystal's structure and ground state.", "r²SCAN+rVV10 can choose the wrong magnetic order, or give one to a crystal that really has none."], "values": {"band_gap_eV": 3.63, "gap_type": "indirect, but nearly direct", "valence_top_at": "Γ", "conduction_bottom_at": "zone-boundary point k = (0.5, −0.5, 0)", "least_direct_gap_eV": 3.64, "least_direct_gap_at": "Γ"}, "structure": {"cell": {"a": 7.138, "b": 8.554, "c": 9.795, "alpha": 91.77, "beta": 98, "gamma": 94.03}, "sites": [["N", "2i", 0.0679, 0.2387, 0.3015], ["H", "2i", 0.0123, 0.2764, 0.2039], ["H", "2i", 0.0381, 0.8202, 0.5164], ["H", "2i", 0.0273, 0.3758, 0.9949], ["H", "2i", 0.0829, 0.4668, 0.3917], ["H", "2i", 0.1342, 0.9398, 0.664], ["H", "2i", 0.1107, 0.0177, 0.2151], ["H", "2i", 0.1623, 0.7204, 0.0001], ["H", "2i", 0.2237, 0.5962, 0.6254], ["H", "2i", 0.2473, 0.3386, 0.4752], ["H", "2i", 0.2462, 0.067, 0.3801], ["H", "2i", 0.2837, 0.422, 0.3144], ["H", "2i", 0.3232, 0.7294, 0.7613], ["H", "2i", 0.3102, 0.1591, 0.2308], ["H", "2i", 0.3693, 0.7619, 0.591], ["Fe", "2i", 0.374, 0.2378, 0.8334], ["C", "2i", 0.094, 0.8195, 0.6261], ["C", "2i", 0.1788, 0.3765, 0.3767], ["C", "2i", 0.1927, 0.111, 0.2802], ["C", "2i", 0.2614, 0.7201, 0.6526], ["C", "2i", 0.398, 0.9632, 0.9902], ["C", "2i", 0.4515, 0.4678, 0.0593], ["O", "2i", 0.0694, 0.645, 0.9465], ["O", "2i", 0.2766, 0.0308, 0.9132], ["O", "2i", 0.3591, 0.3378, 0.0373], ["O", "2i", 0.3708, 0.8405, 0.0534], ["O", "2i", 0.4747, 0.5514, 0.1691], ["Cl", "2i", 0.078, 0.2974, 0.7536], ["Cl", "2i", 0.462, 0.1412, 0.6386]], "relaxed_in": "r²SCAN+rVV10", "starting_structure": "a measured one from the Crystallography Open Database"}, "ground_state": {"method": "r²SCAN+rVV10", "program": "dft", "energy_above_hull_meV_per_atom": 121, "band_gap_eV": 1.98, "magnetic_order": "antiferromagnetic"}, "notes_on_the_results": {"notes": ["The remaining notes are on the crystal's structure and ground state.", "Its volume ends 6% smaller than in the measured structure from which it began. The calculation leaves out thermal and zero-point expansion."]}, "run_times": {"this_property": ["HSE06 single point with band energies (58 atoms, 18 k-points, bands at 7 k-points, spin-polarised): 2.4 min on 32 vCPUs (AMD EPYC)."]}}